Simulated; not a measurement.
{"step": "Al(CH3)* → Al* + CH3*", "face": "Rh(111)", "about": "Part of a network of reactions for the thermal atomic layer deposition of Rh on itself. The slab was cut from the crystal at rev-vdW-DF2's lattice (a = 3.811 Å), and is 6.6 Å thick, with its lowest 50% of atoms held. In rev-vdW-DF2's tests of this slab with Cl, CO and an adatom, a finer k-mesh than the energies' moved an energy of adsorption by up to 0.01 eV (0.6%), a wider cell (where the site was the same) by 0.04 eV (2.1%), and more held layers by 0.06 eV (3.0%), where the percentages are of those energies' mean size. The clean slab has no moment in rev-vdW-DF2, but r²SCAN+rVV10 has a magnetic state that is 3 meV an atom lower, which isn't used.", "method": "Plane-wave PAW DFT in our DFT code. rev-vdW-DF2 made the structures and vibrations, from starts that learned potentials proposed, and r²SCAN+rVV10, optB88-vdW and RPBE are single points on those structures. optB88-vdW is close kin to rev-vdW-DF2, so their agreement shows little, and RPBE has no dispersion, so it binds large fragments too weakly. A star marks what is adsorbed. Each fragment is alone in its cell on a clean face, where a film that grows is crowded and rough. Energies are electronic, with no zero-point energy unless they say so. The slab is Rh64, with its lowest 32 atoms held, in a cell of 1.01 nm² by 25 Å, with a dipole correction. Its k-mesh is 2×2 shifted for structures and 3×3 shifted for energies, which are extrapolated from a Gaussian smearing of 0.2 eV. Each energy had a search for lower electronic states. rev-vdW-DF2's also tested for a magnet, and the other methods have spin only where it found one. Wavenumbers are with the slab held still, so by the reduced mass the stretch of a bond to one of its atoms is too low, by up to about half where that atom is much the lighter. Reactants and products are each at their lowest found, and apart, from runs that aren't among those timed here. Atoms count as bonded within 1.22 times the sum of their covalent radii plus 0.1 Å, and hollows of different stacking aren't told apart.", "search": "The learned potential PET-MAD began 18 scans and 40 guesses with the bonds half made, and refined the lowest, which it also tried at 24 other places. Another learned potential climbed from 32 copies of the lowest tops. DFT tried 3 of the lowest paths, and a lower one may exist. Moves between sites and conformers are taken to be faster than the step. One calculator jumped between all these structures, which is the likely cause of any warning on its trajectory's energy.", "known_errors": ["Against 15 barriers of small molecules on Ru, Rh, Ir and NiAl, derived from measurements (three are those of functionals that match molecular beams, one of them RPBE), the mean absolute error was 0.41 eV (46% of the mean size) in rev-vdW-DF2, 0.50 (55%) in r²SCAN+rVV10, 0.35 (39%) in optB88-vdW and 0.16 (18%) in RPBE. On average rev-vdW-DF2 put the 7 from the gas 0.56 eV (77%) too low, the 5 splittings on the surface 0.29 eV (31%) too low and the 3 recombinations 0.28 eV (22%) too high. In rev-vdW-DF2, 29 differences between them of over 0.2 eV (0.87 on average) were 58% off, and 86% had the right sign. So rev-vdW-DF2 missed our pass mark (0.2 eV and 25%, with differences under 50% off and 85% right in sign). RPBE met it. Trends between faces are barely tested. No measured case had a halogen, a precursor or a large ligand, or was on Mo or a silicide.", "In all 26 whole reactions that were checked against tabulated enthalpies (of metal halides, carbonyls and RuO₄), all four methods put the way from the gaseous precursor to the film too far uphill, by a mean 1.6 to 1.9 eV a molecule (47% to 57% of the mean size). Their spread doesn't show this error, and how it's shared among the steps is unknown.", "A random 162 steps were searched again on PET-MAD alone, about three times as hard and from another seed. In rev-vdW-DF2 its top was over 0.1 eV lower (about 14% of a typical barrier) in 24, and that much higher in 11. Only 10 of the lower ones were converged saddles that lead to the products, and those were at most 0.5 eV lower.", "As a test of the program alone, VASP made r²SCAN+rVV10 single points on the same structures for 1099 steps of smaller fragments without spin. Its barriers differed from our DFT code's by a mean 0.004 eV (0.6% of their mean size), and by at most 0.03."], "outcome": "The top is a saddle that was converged on DFT's forces, with a negative curvature along its mode. DFT relaxations from its two sides gave the structures before and after it. Those could stop at 0.05 eV/Å, so either may be a shelf and no true minimum.", "top_above_the_reactants_eV": {"rev-vdW-DF2": 0.97, "r²SCAN+rVV10": 0.98, "optB88-vdW": 1.03, "RPBE": 1.38, "range": "0.41 eV, 38% of their mean size (0.06 eV without RPBE)"}, "reaction_energy_eV": {"rev-vdW-DF2": 0.56, "r²SCAN+rVV10": 0.52, "optB88-vdW": 0.7, "RPBE": 1.11, "range": "0.59 eV, 82% of their mean size (0.18 eV without RPBE)", "signs": "agree"}, "rates": {"about": "By transition-state theory, at kT/h over the highest in free energy of the top and the two sides, with no tunnelling, diffusion or count of equivalent paths. Where two fragments meet, a constant is per site, and is to be multiplied by both coverages. The adsorbate's atoms vibrate harmonically on a rigid slab, with imaginary modes and those under 50 cm⁻¹ raised to that, which understates the entropy of what is loosely bound.", "°C": [200, 300, 400], "forward": {"rev-vdW-DF2_zero_point_change_to_the_top_eV": -0.03, "rev-vdW-DF2_prefactor_over_the_top_at_300_°C_per_s": "4.9e+11", "log10_rate_constant_per_s": {"rev-vdW-DF2": [1.8, 3.5, 4.7], "r²SCAN+rVV10": [1.7, 3.4, 4.6], "optB88-vdW": [1.1, 3.0, 4.3], "RPBE": [-2.6, -0.1, 1.6], "range": [4.4, 3.6, 3.1], "range_without_RPBE": [0.7, 0.5, 0.4]}}, "backward": {"rev-vdW-DF2_zero_point_change_to_the_top_eV": 0.03, "rev-vdW-DF2_prefactor_over_the_top_at_300_°C_per_s": "9.6e+12", "log10_rate_constant_per_s": {"rev-vdW-DF2": [8.4, 9.2, 9.8], "r²SCAN+rVV10": [7.8, 8.8, 9.4], "optB88-vdW": [9.2, 9.9, 10.3], "RPBE": [9.9, 10.4, 10.8], "range": [2.1, 1.6, 1.4], "range_without_RPBE": [1.4, 1.1, 0.9]}}}, "in_rev-vdW-DF2": {"apart": {"Al(CH3)*": "Al to 3 Rh", "Al*": "Al to 3 Rh", "CH3*": "C to 3 Rh"}, "along_the_path": {"before": {"eV_against_the_top_on_the_structures_mesh": -0.1, "parting_Al1–C2_Å": 2.23, "bonded": "Al to 3 Rh; C to 1 Rh"}, "top": {"eV_against_the_top_on_the_structures_mesh": 0.0, "parting_Al1–C2_Å": 2.65, "bonded": "Al to 3 Rh; C to 1 Rh"}, "after": {"eV_against_the_top_on_the_structures_mesh": -0.1, "parting_Al1–C2_Å": 3.17, "bonded": "Al to 3 Rh; C to 2 Rh; H to 1 Rh"}}, "at_the_top": {"bonds_to_the_slab_Å": {"Al1–Rh(s)": [2.38, 2.38, 2.48], "C2–Rh(s)": [2.13]}, "own_bonds_Å": {"C2–H3": 1.12, "C2–H4": 1.1, "C2–H5": 1.11}, "bader_charge_e": 1.04, "bader_charges_e": {"Al1": 1.29, "C2": -0.25, "H3": 0.0, "H4": 0.03, "H5": -0.03}, "work_function_eV": {"clean": 5.43, "with_it": 4.79}, "d_band_centre_of_the_bonded_atoms_when_clean_eV": -1.77, "largest_move_of_a_slab_atom_Å": 0.2, "wavenumbers_cm-1": "134i 108 138 166 198 301 408 638 685 1192 1327 1362 2648 2843 2983", "structure_Å": "Al1 0.00 0.00 1.84; C2 -0.36 2.60 2.14; H3 -0.97 3.54 2.07; H4 0.59 2.88 2.62; H5 -0.96 1.99 2.85; Rh(s) -0.02 1.84 0.18; Rh(s) 1.43 -0.61 0.03; Rh(s) -1.43 -0.60 0.03"}}, "run_times": ["a search for a fragment's poses with the learned potential PET-MAD (69 atoms): 136 s on 16 vCPUs (AMD EPYC).", "a search for a step's saddles with the learned potential PET-MAD (69 atoms): 824 s on 16 vCPUs (AMD EPYC).", "rev-vdW-DF2 search for a saddle and its ends in our DFT code, with the learned potential PET-MAD choosing the steps (69 atoms): 766 s on 16 vCPUs (AMD EPYC).", "rev-vdW-DF2 relaxation of a slab in our DFT code (64 atoms): 27 s on 16 vCPUs (AMD EPYC).", "rev-vdW-DF2 single point on a slab in our DFT code, with a search for lower electronic states, 3 runs (64 to 69 atoms): 18 to 531 s each on 16 vCPUs (AMD EPYC).", "r²SCAN+rVV10 single point on a slab in our DFT code, with a search for lower electronic states, 2 runs (64 to 69 atoms): 101 to 268 s each on 16 vCPUs (AMD EPYC, Intel Xeon).", "optB88-vdW single point on a slab in our DFT code, with a search for lower electronic states, 2 runs (64 to 69 atoms): 40 to 52 s each on 16 vCPUs (AMD EPYC).", "RPBE single point on a slab in our DFT code, with a search for lower electronic states, 2 runs (64 to 69 atoms): 29 to 109 s each on 16 vCPUs (AMD EPYC, Intel Xeon).", "searches for saddles and their ends with a learned potential, and not DFT (69 atoms): 14 s on one shared H100.", "rev-vdW-DF2 force constants of an adsorbate by finite differences in our DFT code (69 atoms): 439 s on 16 vCPUs (AMD EPYC)."]}